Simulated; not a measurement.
{"film": "Mo3Si", "face": "Mo₃Si(110)", "precursor": "MoF5", "co_reactants": ["SiH3CH3"], "about": "A calculated cycle of thermal atomic layer deposition (ALD), in growth on one face of the film itself, so it says nothing of nucleation on another material. Its values are calculated, and use a measurement only where they say so. The precursor and the process may never have been tried, and volatility wasn't calculated. * marks an adsorbed species, (g) a gas and (s) a solid. Formulas show which atoms are joined, and no multiple bonds.", "caveat": "In rev-vdW-DF2's tests of this slab with Cl, CO and an adatom, a finer k-mesh than the energies' moved an energy of adsorption by up to 0.008 eV (0.5%), a wider cell (where the site was the same) by 0.005 eV (0.3%), and more held layers by 0.05 eV (3.1%), where the percentages are of those energies' mean size.", "series": ["Thermal ALD on Mo₃Si(110) with SiH3CH3, in which the metal's precursor changes", "Thermal ALD on Mo₃Si(110) from MoF5, in which the co-reactant changes", "Thermal ALD from MoF5 and SiH3CH3, in which the film or its face changes"], "conditions": "MoF5 at 10 Pa for 2 s, then SiH3CH3 at 100 Pa for 10 s, each followed by 5 s in vacuum. Single MoF5 units are in equilibrium with larger molecules, which are taken to land as such units with no barrier.", "method": {"slab": "The slab was cut from the crystal at rev-vdW-DF2's lattice (a = 4.891 Å), and is 6.7 Å thick, with its lowest 44% of atoms held and Si outermost. In rev-vdW-DF2 it had the lowest surface energy of 15 endings of 5 low-index faces that aren't polar, each in its smallest cell, at chemical potentials midway between those of the film's equilibria with its two neighbouring solids.", "dft": "Plane-wave PAW DFT in our DFT code. Each adsorbed fragment and each step was calculated alone on a slab about 11 to 14 Å wide. Learned potentials proposed poses and paths, and rev-vdW-DF2 gave the structures and the adsorbates' harmonic vibrations. r²SCAN+rVV10, optB88-vdW and RPBE are single points on those. optB88-vdW is close kin to rev-vdW-DF2, so their agreement shows little. RPBE has no dispersion, and can leave a molecule unbound on those structures, which acts as a false barrier to its landing, so its kinetics means little for bulky precursors.", "network": "The steps were listed by rule: the loss of each ligand, the scissions of small fragments, chosen transfers of H and of ligands, and the ways to volatile products. A step outside that list may be faster. A metal complex or silane that any of our cycles doses is taken only in the pose in which it lands, even where a step makes it on the face. Some have a form that is lower by 0.2 to about 2 eV, so such a step can be far too slow. No step here joins C* to C2*, which can matter. ", "rates": "Harmonic transition-state theory, on the adsorbates' own modes less a saddle's lowest, with those under 50 cm⁻¹ raised to that, and ideal gases with their full entropy. There's no tunnelling, and equivalent paths count once. Diffusion and a molecule's landing in its adsorbed state are assumed to have no barrier. An atom joins or leaves a solid, with no barrier, as a bare adatom. On a flat face a lone one usually lies well above the solid, so the last ligand may leave more easily at a real step or island. A metal atom can also do so with one of the face's O, as at a kink, and in a further run with one halogen. Either can give etching, which may or may not be real. Where DFT's layers of a compound film's own elements, or of Al or Zn, gather into islands, atoms also pass straight between those and the solids, which can speed etching as well as growth, though a step's values are a lone adatom's. Other atoms first have to leave theirs.", "simulation": "Our own mean-field rate equations, with 15 sites a nm² and nothing fitted to measurements, ran from the clean face for up to 100 cycles. Residues can go on building up for thousands, so even a growth that isn't marked as still changing may later fall, or stop. By-products never return, one with a metal, Si or B but no C or H leaves no faster than its vapour pressure in that functional allows (where it isn't also a reactant, and the calculated solids and 100 Pa of O2 can make it up; RPBE's is often many powers of ten above the others', and can give false etching), and the face keeps its structure. In a cycle, residues stay on top and block the face, and a solid that their chemical potentials favour is only noted. The precursor was also run by itself, on the steps that all its cycles on this face share, and once more with its metal's carbides, nitrides, oxides and phosphides free to grow and one atomic layer of the film within reach. Any carbon of its own can also become graphite, with no barrier, in a third such run, and in no other. In those three its own O, and its N except on a nitride, are crowded as its other fragments are. No other solid has a surface of its own, so the model can miss the growth of an oxide that ends a real window. The cycles ended sooner only where they repeated exactly, or were very slow to integrate. Any others are marked as still changing if their deposit varied by over 5% plus 0.005 atoms a nm² in the last 30, unless they swing. A swing's mean can depend on the time steps. The metal and each calculated compound of the film's two elements can grow, with no barrier to nucleation or to mixing, though a bare metal atom reaches a compound only through its pure solid, and one atomic layer of the earlier film can react in each cycle, or in the whole of a reactant's run by itself. Many windows rest on that depth. Si or B that nothing takes up stays adsorbed, so its dose limits itself by assumption. Bare foreign adatoms that are under 1e-20 a site name no solid, unless the face also holds islands of them, or bare carbon chains.", "crowding": "A fragment's binding weakens as in DFT's layers of it, or of one with the same two or more atoms other than H, and steeply beyond the densest, which a small cell can make too sharp for a large ligand. Any other, and NH3, is raised by the layer's spreading pressure times its van der Waals footprint, and if it's volatile by at most its binding. Any attraction in DFT's layers is left out, unless single atoms gather into islands. A gas with a calculated vapour pressure counts as volatile above 1e-4 Pa, a sharp switch that can itself start or stop the growth. Only this cycle's own layers lend their curves, so another cycle on this face may crowd the same fragment differently. A molecule that may lie on top of the layer takes almost no room, so one that evaporates slowly can pile up past a layer. A metal complex's saddle is raised as its reactants are, and any other by the mean of its two sides. There are no hydrogen bonds between unlike species, so NH3 and H2O are hindered too much. In 5678 of our rev-vdW-DF2 calculations of a fragment or a saddle in a layer of another, made after this rule was chosen, the mean rise was 0.52 eV, and 0.80 eV by this rule, whose mean error was 0.50 eV (77% of the rises' mean size). 40% of those layers were of O, CO, Cl or F, and 75% on pure metals. A full layer can jam, since a step's products need their whole size in it, which can give a false lack of growth. Growth can be very sensitive to those sizes: making one residue 7% smaller cut one cycle's a hundredfold, and giving fragments that differ only in H their own sizes, in place of one, moved some onsets by over 200 K, in several functionals alike. The model also assumes that H crowds only H, that bare metal atoms crowd only each other, that a co-reactant's own O, N, halogen, Si, B, Al or Zn species crowd only each other (but for O beside a halide or oxide precursor), and that all the rest crowd each other. In DFT's layers those groups do crowd each other. The assumption stands in for a real layer's defects and for reactions on top of it, so the groups' amounts can add up to more than a real face holds. One further run has a single group."}, "checks_against_measurements": ["This model missed our pass mark against published processes (70% of each outcome right, and temperatures within 50 K, better than guessing their median and 75% in order). So did an earlier version, whose cases guided its changes. It ran at its own doses, on flat faces, and is fitted to no case, but wasn't built blind to any. Growth counted, self-limited or not, at any temperature that the paper tried, unless one foreign solid stayed favoured. The figures are rev-vdW-DF2's. Its new cases are too few for a pass. Of 6 processes that grew the metal, it grew it in 3, but all of those are just old cases with one more dose. In 6 that grew an oxide or a nitride, it grew no metal, but nothing else either. For 7 precursors, its temperatures of decomposition were a mean 219 K from the published ones (42% of the absolute temperature; +162 K with its sign), or 120 K (23%; +40 K) if their carbon can become graphite, against 85 K for guessing their median. Many of the published ones are only upper bounds, and one is disputed. On the old cases, which are no test of the changes, it grew the metal in 19 of the 24 that did (RPBE in 4, and rev-vdW-DF2 in 2 if every adsorbate crowds every other), and wrongly in 3 of the 11 that didn't. It was off by 78 K (16%; +58 K) in 18 lowest reported temperatures of growth, against 47 K for guessing, and by 267 K (50%; +255 K) in 8 of decomposition, or 126 K (24%; +37 K) with graphite, against 86 K. Temperatures outside 50 to 650 °C count as those ends, and without graphite 9 of the 15 precursors didn't decompose below 650 °C. Most of the processes that grew the metal burn the ligands of Ru, Rh or Ir, and none confirms the model's growth from a chloride, or of a silicide or an aluminide.", "Against the tabulated enthalpies of 26 whole reactions of 12 precursors (halides, carbonyls and RuO₄), for each molecule of precursor, the mean absolute error was 1.57 eV (47% of the mean size) in rev-vdW-DF2, 1.59 (47%) in r²SCAN+rVV10, 1.94 (57%) in optB88-vdW and 1.76 (52%) in RPBE. Every one was too far uphill in every method, so the methods' spread doesn't show this error. VASP repeated three of them in all but RPBE, and was a further 0.05 to 0.36 eV uphill (2% to 13% of the error). In rev-vdW-DF2, 93 differences between them of over 0.3 eV (5.1 on average) were 15% off, and 95% had the right sign. So rev-vdW-DF2 missed our pass mark (0.5 eV and 15%). For 3 that burn two precursors' ligands, the mean absolute error was 5.53 eV (8.9% of the mean size) in rev-vdW-DF2, 4.46 (7.1%) in r²SCAN+rVV10, 5.67 (9.1%) in optB88-vdW and 4.88 (7.8%) in RPBE. So rev-vdW-DF2 missed our pass mark (the same).", "Against 15 barriers of small molecules on Ru, Rh, Ir and NiAl, derived from measurements (three are those of functionals that match molecular beams, one of them RPBE), the mean absolute error was 0.41 eV (46% of the mean size) in rev-vdW-DF2, 0.50 (55%) in r²SCAN+rVV10, 0.35 (39%) in optB88-vdW and 0.16 (18%) in RPBE. On average rev-vdW-DF2 put the 7 from the gas 0.56 eV (77%) too low, the 5 splittings on the surface 0.29 eV (31%) too low and the 3 recombinations 0.28 eV (22%) too high. In rev-vdW-DF2, 29 differences between them of over 0.2 eV (0.87 on average) were 58% off, and 86% had the right sign. So rev-vdW-DF2 missed our pass mark (0.2 eV and 25%, with differences under 50% off and 85% right in sign). RPBE met it. Trends between faces are barely tested. No measured case had a halogen, a precursor or a large ligand, or was on Mo or a silicide.", "Against 9 binding energies of H, O and small molecules on Ru, Rh and Ir, derived from measurements, the mean absolute error was 0.33 eV (29% of the mean size) in rev-vdW-DF2, 0.49 (43%) in r²SCAN+rVV10, 0.33 (29%) in optB88-vdW and 0.29 (25%) in RPBE. In rev-vdW-DF2, all of them were too strong. RPBE's error is mostly that of NH₃ and two alkanes, which it binds too weakly or not at all. In rev-vdW-DF2, 7 differences between them of over 0.2 eV (0.61 on average) were 25% off, and 100% had the right sign. So rev-vdW-DF2 missed our pass mark (0.2 eV and 25%, with differences under 50% off and 85% right in sign). Trends between faces are barely tested. No measured case had a halogen, a precursor or a large ligand, or was on Mo or a compound."], "this_network": {"fragments": 50, "steps": {"with a saddle": 72, "with no saddle on their lowest proposed path": 2, "with an estimated top": 1, "dropped, since a fragment of theirs falls apart by itself": 1}, "layers": 12}, "how_steps_are_given": "Each functional's list is the reaction energy and the barrier (electronic, in eV), and log10 of the rate constant per second at 200, 300 and 400 °C. All are for the bare face, and count from reactants that lie apart, so crowding changes them. A rate is the constant times each reactant's coverage, and a landing's is for one site at its dose's pressure. The bonds and the prefactor are rev-vdW-DF2's, and the prefactor goes with the electronic barrier at 300 °C. The lists of fastest steps rank only scissions, chosen transfers and desorption, and not additions or most other reverse steps, which may be faster.", "cycle": {"simulation": "rev-vdW-DF2's at 325 °C", "outcome": "self-limited growth, off the film's composition, with solid C favoured; a dose converts or removes nearly all of the main solid within reach, so the amounts may depend on that assumed depth", "its last cycle's balance for each Mo atom, to two figures, without traces but with side reactions, which an endless supply of gas can make huge": "1.4 MoF5(g) + 3.8 SiH3CH3(g) → MoSi2(s) + 0.43 MoF4(g) + 0.93 SiF4(g) + 0.83 SiF2(g) + 1.8 C2H2(g) + 9.3 H2(g) + 0.083 CH3(g)", "route": "One closed route along that cycle's net flows, for one unit of MoSi2. Others run beside it, so its net reaction needn't be the balance.", "net": {"reaction": "MoF5(g) + 13/4 SiH3CH3(g) → MoSi2(s) + 5/4 SiF4(g) + 13/8 C2H2(g) + 65/8 H2(g)", "electronic energy, and free energy at 200, 300 and 400 °C with each gas at 1 bar, in eV": {"rev-vdW-DF2": [-1.1, -5.21, -5.89, -6.6], "r²SCAN+rVV10": [-0.77, -4.88, -5.56, -6.26], "optB88-vdW": [-0.63, -4.74, -5.42, -6.12], "RPBE": [-0.2, -4.3, -4.98, -5.69]}, "agreement": "The functionals agree on the sign at 300 °C, where they differ by up to 0.91 eV, or 17% of its mean size.", "by_other_methods": {"about": "Enthalpy at 298 K, partly from measurement. The gases and the solid's free atoms are in each method, in Gaussians, with rev-vdW-DF2's vibrations. The atoms condense by their elements' measured enthalpies of sublimation (CRC Handbook, 2000), and a compound forms from its elements in rev-vdW-DF2. It has no spin–orbit coupling, whose lowering of a heavy atom would put deposition further downhill. No rate or simulation uses it. Against the tabulated enthalpies of 12 reductions of gaseous halides and oxides by H₂, the mean absolute error was 0.46 eV (20% of the mean size) in ωB97M-V, 0.55 (23%) in ωB97M(2) and 0.35 (15%) in CCSD(T). So ωB97M-V missed our pass mark (0.5 eV and 15%). On the 26 reactions by which the slabs' methods were checked, the mean absolute error was 0.72 eV (21% of the mean size) in ωB97M-V, 0.85 (25%) in ωB97M(2) and 0.32 (9.4%) in CCSD(T). On the 3 that burn ligands, the mean absolute error was 1.68 eV (2.7% of the mean size) in ωB97M-V, 1.68 (2.7%) in ωB97M(2) and 0.32 (2.1%) in CCSD(T) (on the 1 that gave a value). No scored case had Rh or Ir.", "enthalpy_at_25_°C_eV": {"CCSD(T)": -4.15, "ωB97M-V": -2.97, "ωB97M(2)": -2.9}}}, "doses": [{"dose": "MoF5", "sum": "MoF5(g) + 5/4 Si* → Mo(s) + 5/4 SiF4(g)", "steps": [{"step": "MoF5(g) → MoF5*", "rev-vdW-DF2": [-2.89, 0.0, 3.8, 3.7, 3.7], "r²SCAN+rVV10": [-3.13, 0.0, 3.6, 3.7, 3.7], "optB88-vdW": [-2.91, 0.0, 3.8, 3.7, 3.7], "RPBE": [-1.48, 0.0, 3.8, 3.7, 3.7]}, {"step": "MoF5* → MoF4* + F*", "note": "In DFT further bonds parted beyond its top.", "rev-vdW-DF2": [-0.73, 0.21, 11.0, 11.4, 11.7], "r²SCAN+rVV10": [-0.6, 0.23, 10.7, 11.2, 11.5], "optB88-vdW": [-0.73, 0.21, 10.9, 11.3, 11.6], "RPBE": [-0.98, 0.12, 12.0, 12.2, 12.3], "bonds_at_the_saddle": "Mo–F 2.96 Å", "log10_prefactor": 13.2}, {"step": "MoF4* → MoF3* + F*", "rev-vdW-DF2": [-0.45, 0.13, 11.2, 11.4, 11.6], "r²SCAN+rVV10": [-0.43, 0.14, 11.1, 11.3, 11.5], "optB88-vdW": [-0.45, 0.13, 11.2, 11.4, 11.6], "RPBE": [-0.55, 0.16, 10.8, 11.1, 11.3], "bonds_at_the_saddle": "Mo–F 3.04 Å", "log10_prefactor": 12.6}, {"step": "MoF3* → MoF2* + F*", "note": "In DFT further bonds parted beyond its top.", "rev-vdW-DF2": [-0.08, 0.08, 12.7, 12.9, 13.0], "r²SCAN+rVV10": [0.05, 0.09, 12.6, 12.8, 12.9], "optB88-vdW": [-0.08, 0.1, 12.5, 12.7, 12.8], "RPBE": [-0.26, 0.0, 13.0, 13.1, 13.1], "bonds_at_the_saddle": "Mo–F 2.54 Å", "log10_prefactor": 13.6}, {"step": "MoF2* → MoF* + F*", "rev-vdW-DF2": [-0.5, 0.07, 11.7, 11.8, 11.9], "r²SCAN+rVV10": [-0.52, 0.09, 11.5, 11.6, 11.7], "optB88-vdW": [-0.49, 0.08, 11.6, 11.8, 11.9], "RPBE": [-0.54, 0.09, 11.5, 11.6, 11.8], "bonds_at_the_saddle": "Mo–F 1.99 Å", "log10_prefactor": 12.4}, {"step": "MoF* → Mo* + F*", "rev-vdW-DF2": [0.46, 1.07, 0.5, 2.5, 3.9], "r²SCAN+rVV10": [0.5, 1.11, 0.0, 2.1, 3.6], "optB88-vdW": [0.44, 1.01, 1.1, 3.0, 4.3], "RPBE": [0.49, 1.1, 0.2, 2.3, 3.7], "bonds_at_the_saddle": "Mo–F 4.24 Å", "log10_prefactor": 11.9}, {"step": "Si* + F* → SiF*", "times": "5/4", "rev-vdW-DF2": [0.08, 0.58, 6.3, 7.4, 8.2], "r²SCAN+rVV10": [0.03, 0.66, 5.4, 6.7, 7.5], "optB88-vdW": [0.04, 0.57, 6.4, 7.5, 8.2], "RPBE": [0.02, 0.62, 5.8, 7.0, 7.8], "bonds_at_the_saddle": "F–Si 1.85 Å", "log10_prefactor": 12.5}, {"step": "SiF* + F* → SiF2*", "times": "5/4", "rev-vdW-DF2": [-0.15, 0.45, 7.6, 8.4, 9.0], "r²SCAN+rVV10": [-0.18, 0.47, 7.3, 8.2, 8.8], "optB88-vdW": [-0.2, 0.46, 7.5, 8.3, 8.9], "RPBE": [-0.13, 0.52, 6.8, 7.8, 8.4], "bonds_at_the_saddle": "F–Si 1.85 Å", "log10_prefactor": 12.3}, {"step": "SiF2* + F* → SiF3*", "times": "5/4", "rev-vdW-DF2": [-0.35, 0.08, 11.5, 11.7, 11.8], "r²SCAN+rVV10": [-0.41, 0.11, 11.2, 11.4, 11.6], "optB88-vdW": [-0.4, 0.08, 11.5, 11.6, 11.7], "RPBE": [-0.32, 0.17, 10.6, 10.9, 11.1], "bonds_at_the_saddle": "Si–F 2.72 Å", "log10_prefactor": 12.4}, {"step": "SiF3* + F* → SiF4*", "times": "5/4", "rev-vdW-DF2": [0.43, 1.08, 0.5, 2.5, 3.9], "r²SCAN+rVV10": [0.26, 1.06, 0.8, 2.7, 4.1], "optB88-vdW": [0.44, 1.1, 0.4, 2.4, 3.8], "RPBE": [0.26, 1.31, -1.9, 0.5, 2.2], "bonds_at_the_saddle": "Si–F 2.03 Å", "log10_prefactor": 12.0}, {"step": "SiF4* → SiF4(g)", "times": "5/4", "rev-vdW-DF2": [0.21, 0.21, 13.0, 13.1, 13.1], "r²SCAN+rVV10": [0.28, 0.28, 12.4, 12.7, 12.9], "optB88-vdW": [0.29, 0.29, 12.2, 12.6, 12.8], "RPBE": [-0.1, 0.0, 13.0, 13.1, 13.1], "log10_prefactor": 15.0}, {"step": "Mo* → Mo(s)", "reaction_energy_eV": {"rev-vdW-DF2": -1.19, "r²SCAN+rVV10": -1.27, "optB88-vdW": -1.19, "RPBE": -1.09}}]}, {"dose": "SiH3CH3", "sum": "Mo(s) + 13/4 SiH3CH3(g) → MoSi2(s) + 13/8 C2H2(g) + 65/8 H2(g) + 5/4 Si*", "steps": [{"step": "SiH3CH3(g) → SiH3CH3*", "times": "13/4", "rev-vdW-DF2": [-1.43, 0.0, 5.1, 5.0, 5.0], "r²SCAN+rVV10": [-1.54, 0.0, 5.1, 5.0, 5.0], "optB88-vdW": [-1.3, 0.0, 5.1, 5.0, 5.0], "RPBE": [-0.75, 0.0, 5.1, 5.0, 5.0]}, {"step": "SiH3CH3* → SiH2CH3* + H*", "times": "13/4", "rev-vdW-DF2": [0.02, 0.31, 10.1, 10.6, 10.9], "r²SCAN+rVV10": [-0.05, 0.26, 10.6, 11.0, 11.3], "optB88-vdW": [0.14, 0.38, 9.3, 10.0, 10.4], "RPBE": [0.09, 0.31, 10.0, 10.5, 10.9], "bonds_at_the_saddle": "Si–H 1.82 Å", "log10_prefactor": 13.3}, {"step": "SiH2CH3* → SiHCH3* + H*", "times": "13/4", "rev-vdW-DF2": [0.12, 0.12, 11.7, 12.0, 12.2], "r²SCAN+rVV10": [0.15, 0.15, 11.3, 11.7, 11.9], "optB88-vdW": [0.13, 0.13, 11.5, 11.8, 12.0], "RPBE": [0.15, 0.15, 11.3, 11.6, 11.9], "bonds_at_the_saddle": "Si–H 2.34 Å", "log10_prefactor": 13.0}, {"step": "SiHCH3* → SiCH3* + H*", "times": "13/4", "rev-vdW-DF2": [0.25, 0.25, 10.7, 11.3, 11.6], "r²SCAN+rVV10": [0.23, 0.23, 11.0, 11.5, 11.8], "optB88-vdW": [0.31, 0.31, 10.1, 10.8, 11.2], "RPBE": [0.3, 0.3, 10.2, 10.8, 11.3], "bonds_at_the_saddle": "Si–H 2.45 Å", "log10_prefactor": 13.5}, {"step": "SiCH3* → CH3* + Si*", "times": "13/4", "rev-vdW-DF2": [0.12, 1.04, 1.6, 3.5, 4.8], "r²SCAN+rVV10": [0.2, 1.16, 0.2, 2.4, 3.8], "optB88-vdW": [0.17, 1.1, 1.0, 3.0, 4.3], "RPBE": [0.26, 1.19, 0.0, 2.2, 3.7], "bonds_at_the_saddle": "C–Si 2.21 Å", "log10_prefactor": 12.6}, {"step": "CH3* → CH2* + H*", "times": "13/4", "rev-vdW-DF2": [0.63, 0.87, 3.8, 5.2, 6.2], "r²SCAN+rVV10": [0.65, 0.94, 3.1, 4.6, 5.7], "optB88-vdW": [0.71, 0.94, 3.0, 4.5, 5.6], "RPBE": [0.88, 1.08, 1.6, 3.4, 4.6], "bonds_at_the_saddle": "C–H 1.76 Å", "log10_prefactor": 12.8}, {"step": "CH2* → CH* + H*", "times": "13/4", "rev-vdW-DF2": [0.31, 0.49, 9.0, 9.8, 10.3], "r²SCAN+rVV10": [0.35, 0.58, 8.0, 8.9, 9.5], "optB88-vdW": [0.41, 0.54, 8.5, 9.3, 9.9], "RPBE": [0.45, 0.58, 8.1, 9.0, 9.6], "bonds_at_the_saddle": "C–H 1.82 Å", "log10_prefactor": 14.1}, {"step": "3 Mo(s) + Si* → Mo3Si(s)", "times": "1/3", "reaction_energy_eV": {"rev-vdW-DF2": -0.87, "r²SCAN+rVV10": -1.03, "optB88-vdW": -0.8, "RPBE": -0.95}}, {"step": "1/5 Mo3Si(s) + Si* → 3/5 MoSi2(s)", "times": "5/3", "reaction_energy_eV": {"rev-vdW-DF2": -0.23, "r²SCAN+rVV10": -0.28, "optB88-vdW": -0.2, "RPBE": -0.29}}, {"step": "2 CH* → C2H2*", "times": "13/8", "rev-vdW-DF2": [-0.38, 0.58, 6.7, 7.8, 8.6], "r²SCAN+rVV10": [-0.45, 0.61, 6.4, 7.6, 8.4], "optB88-vdW": [-0.4, 0.62, 6.4, 7.6, 8.4], "RPBE": [-0.45, 0.59, 6.7, 7.8, 8.6], "bonds_at_the_saddle": "C–C 2.16 Å", "log10_prefactor": 13.0}, {"step": "C2H2* → C2H2(g)", "times": "13/8", "rev-vdW-DF2": [2.3, 2.3, -6.9, -2.8, 0.1], "r²SCAN+rVV10": [2.41, 2.41, -8.1, -3.8, -0.7], "optB88-vdW": [2.2, 2.2, -5.9, -1.9, 0.9], "RPBE": [1.65, 1.65, 0.0, 3.0, 5.0], "log10_prefactor": 17.4}, {"step": "2 H* → H2*", "times": "65/8", "rev-vdW-DF2": [-0.2, 0.04, 13.0, 13.1, 13.1], "r²SCAN+rVV10": [-0.16, 0.1, 13.0, 13.1, 13.1], "optB88-vdW": [-0.27, 0.0, 13.0, 13.1, 13.1], "RPBE": [-0.3, 0.0, 13.0, 13.1, 13.1], "bonds_at_the_saddle": "H–H 1.39 Å", "log10_prefactor": 13.4}, {"step": "H2* → H2(g)", "times": "65/8", "rev-vdW-DF2": [0.38, 0.38, 11.6, 12.2, 12.5], "r²SCAN+rVV10": [0.45, 0.45, 10.9, 11.5, 12.0], "optB88-vdW": [0.32, 0.32, 12.2, 12.6, 12.9], "RPBE": [0.16, 0.16, 13.0, 13.1, 13.1], "log10_prefactor": 15.5}]}]}, "competing_reactions": {"fastest_steps_of_each_reactant_and_ligand": {"MoF5*": [{"step": "MoF5* → MoF4* + F*", "values": "as above"}, {"step": "MoF5* + SiH3* → MoF4* + SiH3F*", "rev-vdW-DF2": [-1.02, 0.5, 7.3, 8.2, 8.9], "r²SCAN+rVV10": [-0.91, 0.54, 6.8, 7.9, 8.6], "optB88-vdW": [-1.05, 0.49, 7.3, 8.3, 8.9], "RPBE": [-1.26, 0.54, 6.8, 7.9, 8.6], "bonds_at_the_saddle": "Mo–F 2.70 Å, F–Si 2.06 Å", "log10_prefactor": 12.6}, {"step": "MoF5* + Si* → MoF4* + SiF*", "note": "Its top isn't a converged saddle, but is held where a learned potential's was.", "rev-vdW-DF2": [-0.64, 0.84, 3.8, 5.4, 6.5], "r²SCAN+rVV10": [-0.57, 1.01, 2.0, 3.9, 5.2], "optB88-vdW": [-0.69, 0.69, 5.4, 6.7, 7.6], "RPBE": [-0.96, 0.84, 3.8, 5.4, 6.5], "log10_prefactor": 12.8}, {"step": "MoF5* → MoF5(g)", "rev-vdW-DF2": [2.89, 2.89, -10.7, -5.5, -1.9], "r²SCAN+rVV10": [3.13, 3.13, -13.2, -7.6, -3.7], "optB88-vdW": [2.91, 2.91, -11.0, -5.7, -2.1], "RPBE": [1.48, 1.48, 4.3, 6.9, 8.6], "log10_prefactor": 19.9}], "SiH3CH3*": [{"step": "SiH3CH3* → SiH2CH3* + H*", "values": "as above"}, {"step": "SiH3CH3* → SiH3* + CH3*", "rev-vdW-DF2": [0.18, 0.89, 3.2, 4.8, 5.9], "r²SCAN+rVV10": [0.16, 0.88, 3.3, 4.9, 6.0], "optB88-vdW": [0.22, 0.96, 2.4, 4.2, 5.4], "RPBE": [0.23, 0.99, 2.2, 3.9, 5.2], "bonds_at_the_saddle": "C–Si 2.26 Å", "log10_prefactor": 12.6}, {"step": "SiH3CH3* → SiH3CH3(g)", "rev-vdW-DF2": [1.43, 1.43, 2.0, 4.6, 6.3], "r²SCAN+rVV10": [1.54, 1.54, 0.7, 3.5, 5.4], "optB88-vdW": [1.3, 1.3, 3.4, 5.7, 7.3], "RPBE": [0.75, 0.75, 9.2, 10.5, 11.4], "log10_prefactor": 17.1}]}, "the_precursor_alone": {"about": "One dose and purge of the precursor on the clean face at 400 °C, in rev-vdW-DF2's simulation.", "gases_given_off_less_taken_up_per_nm2": {"MoF5(g)": -12, "MoF4(g)": 6.9, "SiF4(g)": 3.8, "MoF6(g)": 0.14}, "left_on_each_nm2": {"F*": 18}, "one_of_its_routes": "MoF5(g) → MoF4(g) + F*", "steps": [{"step": "MoF5(g) → MoF5*", "values": "as above"}, {"step": "MoF5* → MoF4* + F*", "values": "as above"}, {"step": "MoF4* → MoF4(g)", "rev-vdW-DF2": [3.41, 3.41, -16.4, -10.3, -6.0], "r²SCAN+rVV10": [3.32, 3.32, -15.5, -9.5, -5.3], "optB88-vdW": [3.36, 3.36, -15.9, -9.9, -5.6], "RPBE": [2.08, 2.08, -2.3, 1.4, 4.0], "log10_prefactor": 19.7}]}, "by_thermodynamics": {"about": "Each reactant's most favourable overall reaction by itself or with the film, whatever its rate, among the calculated solids and this network's gases, by rev-vdW-DF2's free energy at 300 °C.", "MoF5": {"reaction": "5/4 Mo3Si(s) + MoF5(g) → 19/4 Mo(s) + 5/4 SiF4(g)", "electronic energy, and free energy at 200, 300 and 400 °C with each gas at 1 bar, in eV": {"rev-vdW-DF2": [-4.02, -3.92, -3.9, -3.89], "r²SCAN+rVV10": [-4.13, -4.03, -4.02, -4.0], "optB88-vdW": [-4.18, -4.08, -4.06, -4.05], "RPBE": [-3.56, -3.46, -3.45, -3.43]}, "agreement": "The functionals agree on the sign at 300 °C, where they differ by up to 0.61 eV, or 16% of its mean size."}, "SiH3CH3": {"reaction": "11/4 Mo3Si(s) + SiH3CH3(g) → 5/4 Mo5Si3(s) + Mo2C(s) + 3 H2(g)", "electronic energy, and free energy at 200, 300 and 400 °C with each gas at 1 bar, in eV": {"rev-vdW-DF2": [-0.38, -1.69, -1.89, -2.1], "r²SCAN+rVV10": [-0.08, -1.39, -1.59, -1.8], "optB88-vdW": [-0.2, -1.51, -1.71, -1.92], "RPBE": [0.13, -1.18, -1.38, -1.59]}, "agreement": "The functionals agree on the sign at 300 °C, where they differ by up to 0.51 eV, or 31% of its mean size."}}, "decomposition_in_the_gas": {"method": "Single points in Gaussian bases in our DFT code, on PBE0-D3(BJ) structures, for the single steps that a search with the learned potential OrbMol-v2 found likeliest. Saddles have transition-state theory's rates, and bonds that break without one a ceiling, from rejoining at every collision. The rates are for 10 Pa of the vapour in 100 Pa of N2, and are forward ones alone, so less is lost where the products rejoin. Surfaces, chains and routes of several steps aren't counted, and can be far faster. Against 5 measured rates of silanes' and aluminium alkyls' eliminations at high pressure, the rates were off by a mean factor of 18.1 in ωB97M-V, 19.8 in PBE0-D3(BJ) and 86.0 in r²SCAN-D4. As free-energy barriers, in ωB97M-V, 8 differences between them of over 0.2 eV (0.68 on average) were 29% off, and 100% had the right sign. So ωB97M-V missed our pass mark (tenfold, with differences under 50% off and 85% right in sign). No transition metal's rate was checked, nor the slowing at low pressure. These rates aren't in the simulation.", "MoF5": {"fastest_at_400_°C": "MoF5 → MoF4 + F", "log10 of a ceiling on the calculated channels' forward rate per second at 200, 300 and 400 °C": {"ωB97M-V": [-25.5, -18.1, -12.9], "PBE0-D3(BJ)": [-25.1, -17.8, -12.7], "r²SCAN-D4": [-29.7, -21.5, -15.8], "ωB97M(2)": [-26.7, -18.9, -13.6], "CCSD(T)": [-25.3, -17.9, -12.8]}, "notes_on_the_results": {"doubts": ["The splitting of Mo2F10 or Mo3F15 isn't counted as decomposition. In ωB97M-V, 0.483% of the formula units in 10 Pa are single MoF5 at 100 °C, and 100% at 400 °C. The total lacks their reactions with each other, and the oligomers' own channels."]}}, "SiH3CH3": {"fastest_at_400_°C": "SiH3CH3 → SiHCH3 + H2", "doubts": ["This molecule is one of the check's. At 915 °C and high pressure, ωB97M-V's rate for single molecules is 1.8 times too slow."], "log10 of the calculated channels' forward rate per second at 200, 300 and 400 °C": {"ωB97M-V": [-14.1, -9.2, -5.7], "PBE0-D3(BJ)": [-12.9, -8.2, -4.9], "r²SCAN-D4": [-12.6, -7.9, -4.7], "ωB97M(2)": [-15.1, -10.0, -6.4], "CCSD(T)": [-14.6, -9.5, -6.0]}}}}, "simulated_growth": {"about": "Simulated every 25 °C. Growth is the metal's atoms a nm² in the last cycle, and counts from 0.15. It's unlimited, as in chemical vapour deposition, if it's over 30 or if a dose of the precursor by itself still deposits over a quarter as much after 200 to 1,900 s of it, on the shared steps, which lack any traps or routes that this cycle's add. That deposit may then still be changing, by tenfold or more. What one reactant deposits otherwise is named at about that share, and etching is a net loss of the metal. Such rates assume an endless supply of gas. Self-limited growth needn't be saturated, since the cycle may clear the residues that stop a reactant by itself. A window is where growth is self-limited, the metal's share of the deposit is within 9 at.% of the film's, the precursor doesn't go on depositing with its residues, and no foreign solid is named. One is named only if it's favoured at the end of every dose (in unlimited growth, of the precursor's), among the elements and the incomplete set of compounds, nearly all binary, that were calculated. The face also has to hold over one atom a nm² of each of its foreign elements, even if only in whole ligands, so a solid may be favoured within a window too. Of several, the one that gains most for each of its atoms is named, though another may be more stable. All four functionals put every checked deposition from a halide, a carbonyl or RuO4 too far uphill, by about half of its enthalpy's mean size, so a lack of growth, or etching, may be false even where they agree.", "doubt": "MoF4 leaves as fast as its vapour pressure in the model allows at 100 °C in rev-vdW-DF2; 200 to 250 °C in r²SCAN+rVV10; 150 to 200 °C in optB88-vdW. That rate is an upper bound, and the pressure can be several powers of ten off, so any etching, onset or end of growth there is unsure. In rev-vdW-DF2 at 300 to 400 °C a dose converts or removes nearly all of the main solid in the one layer within reach, so with a deeper reach it might go on. Near or below the simulated amounts of F*, DFT's layers rebuild the face or react, so their saturation is unsure, and a real face may go on reacting. Whether rev-vdW-DF2 has a window rests on which adsorbates are assumed to crowd each other.", "rev-vdW-DF2": {"outcomes": {"50 to 200 °C": "no growth of Mo3Si, with solid C favoured", "225 to 275 °C": "self-limited growth, off the film's composition, with solid C favoured", "300 to 650 °C": "self-limited growth, off the film's composition, with solid C favoured; a dose converts or removes nearly all of the main solid within reach, so the amounts may depend on that assumed depth"}, "°C": [100, 150, 200, 250, 300, 350, 400], "Mo in a cycle": [0.048, 0.025, 0.13, 1.4, 11, 16, 15], "Si in a cycle": [0.029, 0.11, 0.27, 2.7, 23, 31, 30], "Mo from the precursor alone": [0, 0, 0, 0, 0, 0, 0], "still_changing_in_the_last_cycle": "100 °C", "at_200_°C_where_the_cycles_give_no_growth": {"left_on_each_nm2": {"C2*": 7.4, "SiCH3*": 5.9, "Si*": 1.9}, "most_limiting_step": "MoF* → Mo* + F*, in the dose and purge of MoF5. Its barrier on the bare face is 1.07 eV. Made ten times faster both ways, it raises the growth a few cycles later from 0.13 to 1.1, the most of 24 tried that pile up no residue. Over the last 20 of 200 more cycles the mean growth is 1.1 with that haste, and 0.13 without. It makes a bare adatom, which real growth may not need."}}, "r²SCAN+rVV10": {"outcomes": {"50 to 200 °C": "no growth of Mo3Si, with solid C favoured", "225 to 275 °C": "self-limited growth, off the film's composition, with solid C favoured", "300 to 650 °C": "self-limited growth, off the film's composition, with solid C favoured; a dose converts or removes nearly all of the main solid within reach, so the amounts may depend on that assumed depth"}, "°C": [100, 150, 200, 250, 300, 350, 400], "Mo in a cycle": [0.046, 0.025, 0.042, 0.4, 3.0, 6.7, 9.1], "Si in a cycle": [0.0095, 0.028, 0.084, 0.8, 6.0, 13, 18], "Mo from the precursor alone": [0, 0.0075, 0, 0, 0, 0, 0], "earlier_cycles_that_did_grow_where_the_last_doesn't,_if_ten_or_more": {"125 °C": 13}, "at_200_°C_where_the_cycles_give_no_growth": {"left_on_each_nm2": {"C2*": 7.4, "SiCH3*": 5.4, "Si*": 3.4}, "most_limiting_step": "MoF* → Mo* + F*, in the dose and purge of MoF5. Its barrier on the bare face is 1.11 eV. Made ten times faster both ways, it raises the growth a few cycles later from 0.042 to 0.3, the most of 22 tried that pile up no residue. Over the last 20 of 200 more cycles the mean growth is 0.3 with that haste, and 0.042 without. It makes a bare adatom, which real growth may not need."}}, "optB88-vdW": {"outcomes": {"50 °C": "no growth of Mo3Si, with solid C favoured", "75 to 100 °C": "self-limited growth, with solid C favoured", "125 to 200 °C": "self-limited growth, off the film's composition, with solid C favoured", "225 °C": "self-limited growth, with solid C favoured; a dose converts or removes nearly all of the main solid within reach, so the amounts may depend on that assumed depth", "250 to 650 °C": "self-limited growth, off the film's composition, with solid C favoured; a dose converts or removes nearly all of the main solid within reach, so the amounts may depend on that assumed depth"}, "°C": [100, 150, 200, 250, 300, 350, 400], "Mo in a cycle": [1.2, 2.3, 3.4, 6.2, 16, 16, 16], "Si in a cycle": [0.57, 0.14, 0.3, 10, 32, 33, 32], "Mo from the precursor alone": [0.022, 0.075, 0, 0, 0, 0, 0], "at_50_°C_where_the_cycles_give_no_growth": {"left_on_each_nm2": {"SiCH3*": 6.7, "MoF*": 5.3}, "most_limiting_step": "MoF* → Mo* + F*, in the dose and purge of SiH3CH3. Its barrier on the bare face is 1.01 eV. Made ten times faster both ways, it raises the growth a few cycles later from 0.015 to 0.15, the most of 12 tried that pile up no residue. Over the last 20 of 200 more cycles the mean growth is 0.15 with that haste, and 0.015 without. It makes a bare adatom, which real growth may not need."}}, "RPBE": {"outcomes": {"50 to 100 °C": "no growth of Mo3Si", "125 °C": "no growth of Mo3Si, with solid C favoured", "150 °C": "self-limited growth, with solid C favoured", "175 °C": "self-limited growth, off the film's composition, with solid C favoured", "200 to 400 °C": "self-limited growth, off the film's composition, with solid C favoured; a dose converts or removes nearly all of the main solid within reach, so the amounts may depend on that assumed depth", "425 °C": "self-limited growth, off the film's composition; a dose converts or removes nearly all of the main solid within reach, so the amounts may depend on that assumed depth", "450 to 650 °C": "etching; a dose converts or removes nearly all of the main solid within reach, so the amounts may depend on that assumed depth"}, "°C": [100, 150, 200, 250, 300, 350, 400], "Mo in a cycle": [0, 3.6, 4.5, 7.5, 8.8, 10, 9.4], "Si in a cycle": [-0.016, 1.4, 9.0, 15, 18, 21, 19], "Mo from the precursor alone": [0, 0, 0, 0, 0, "etches all within reach", "etches all within reach"], "where_the_film_loses_almost_only_Si,_which_can't_last": "100 °C", "at_125_°C_where_the_cycles_give_no_growth": {"left_on_each_nm2": {"SiCH3*": 6.3, "CH2C*": 1.1, "C2*": 0.53, "C2H2*": 0.25}, "most_limiting_step": "SiCH3* → CH3* + Si*, in the dose and purge of SiH3CH3. Its barrier on the bare face is 1.19 eV. Made ten times faster both ways, it raises the growth a few cycles later from 0.00063 to 1, the most of 38 tried that pile up no residue. Over the last 20 of 200 more cycles the mean growth is 1 with that haste, and 0.00063 without."}}, "rev-vdW-DF2, if every adsorbate crowds every other": {"50 to 75 °C": "no growth of Mo3Si", "125 to 150 °C": "self-limited growth, off the film's composition, with solid C favoured", "175 °C": "self-limited growth, off the film's composition, with solid C favoured; a dose converts or removes nearly all of the main solid within reach, so the amounts may depend on that assumed depth", "200 to 275 °C": "no growth of Mo3Si", "300 to 450 °C": "self-limited growth, off the film's composition; a dose converts or removes nearly all of the main solid within reach, so the amounts may depend on that assumed depth", "475 to 500 °C": "no growth of Mo3Si", "525 to 650 °C": "self-limited growth, off the film's composition; a dose converts or removes nearly all of the main solid within reach, so the amounts may depend on that assumed depth"}, "rev-vdW-DF2, if a metal atom can join or leave the film with one halogen, as at a kink": {"50 to 200 °C": "self-limited growth, off the film's composition, with solid C favoured", "225 °C": "self-limited growth, with solid C favoured; a dose converts or removes nearly all of the main solid within reach, so the amounts may depend on that assumed depth", "250 to 650 °C": "self-limited growth, off the film's composition, with solid C favoured; a dose converts or removes nearly all of the main solid within reach, so the amounts may depend on that assumed depth"}}, "one_simulated_cycle": {"about": "Cycle 13 of rev-vdW-DF2's simulation at 325 °C, on each nm². Only the largest amounts are given.", "doses": [{"dose": "MoF5", "gases_given_off_less_taken_up": {"MoF5(g)": -22, "SiF4(g)": 15, "SiF2(g)": 13, "MoF4(g)": 6.7}, "left_after_its_purge": {"C2*": 7.4, "F*": 0.32}, "change_in_solids": {"Mo(s)": 21, "MoSi2(s)": -5.0}}, {"dose": "SiH3CH3", "gases_given_off_less_taken_up": {"H2(g)": 150, "SiH3CH3(g)": -59, "C2H2(g)": 29, "CH3(g)": 1.3, "SiF3CH3(g)": 0.064, "SiHF3(g)": 0.041, "CH4(g)": 0.0081}, "left_after_its_purge": {"Si*": 18, "C2*": 7.4}, "change_in_solids": {"MoSi2(s)": 21, "Mo(s)": -21}}]}, "simulated_window_up_to_400_°C": {"rev-vdW-DF2": "none", "r²SCAN+rVV10": "none", "optB88-vdW": "none", "RPBE": "none", "agreement": "No functional has one.", "rev-vdW-DF2, if every adsorbate crowds every other": "100 °C", "rev-vdW-DF2, if a metal atom can join or leave the film with one halogen, as at a kink": "none", "self-limited growth, without the window's other conditions": {"rev-vdW-DF2": "225 to 400 °C", "r²SCAN+rVV10": "225 to 400 °C", "optB88-vdW": "75 to 400 °C", "RPBE": "150 to 400 °C"}}}